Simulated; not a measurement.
{"formula": "Li2ScGaBr6", "space_group": "R3", "property": "relaxed structure and formation energy", "method": {"name": "r²SCAN+rVV10", "program": "dft"}, "notes": ["A learned potential took the relaxation's first steps, and DFT finished it. No distortion of lower symmetry was looked for, except any that an order of spins or orbitals brings, so the crystal may be unstable against one.", "The hull is built from a list of measured and predicted phases of these elements, in the same method. Most of those were relaxed by a learned potential and then loosely by DFT, which in a few left the potential's cell as it was.", "In our tests the cohesive energies of 22 transition metals missed by 0.4 eV per atom on average, and a compound carries its elements' errors in proportion.", "A label such as Li1 counts that element's sites, in the structure's order.", "Our list of phases has no other structure of this formula, so none was compared.", "The gap of a halide in r²SCAN+rVV10 is typically 25 to 35% too narrow, by our tests."], "values": {"formation_energy_eV_per_atom": -1.542, "energy_above_hull_meV_per_atom": 67, "cohesive_energy_eV_per_atom": 3.48, "band_gap_eV": 2.45, "gap_is_direct": false, "least_direct_gap_eV": 2.53, "density_g_per_cm3": 3.82, "volume_Å3_per_atom": 26.44, "magnetic_order": "none", "dimensions_of_bonding": 3, "is_polar": true, "nearest_neighbours_Å": {"Sc–Br": 2.65, "Li–Br": 2.67, "Ga–Br": 2.94}, "neighbours": {"Li1": "6 Br (3 at 2.67 and 3 at 2.80 Å) [LiBr₆ octahedron, angles 82 to 94°]", "Li2": "6 Br (3 at 2.70 and 3 at 2.85 Å) [LiBr₆ octahedron, angles 78 to 97°]", "Sc": "6 Br (3 at 2.65 and 3 at 2.66 Å) [ScBr₆ octahedron, angles 85 to 95°]", "Ga": "6 Br (3 at 2.94 and 3 at 3.15 Å) [GaBr₆ octahedron, angles 80 to 104°]", "Br1": "1 Sc at 2.65 Å, 2 Li at 2.70 and 2.80 Å and 1 Ga at 3.15 Å", "Br2": "1 Sc at 2.66 Å, 2 Li at 2.67 and 2.85 Å and 1 Ga at 2.94 Å"}, "shortest_distances_of_other_pairs_Å": {"Li–Sc": 3.61, "Li–Ga": 3.66}, "lowest_mixture_of_other_formulas": [{"formula": "ScBr3", "space_group": "R-3", "share_of_atoms": 0.4, "formation_energy_eV_per_atom": -1.954, "structure_is_by_analogy": true}, {"formula": "LiBr", "space_group": "Fm-3m", "share_of_atoms": 0.3, "formation_energy_eV_per_atom": -1.736, "structure_is_from": "the Materials Project"}, {"formula": "LiGaBr3", "space_group": "P2_1/m", "share_of_atoms": 0.25, "formation_energy_eV_per_atom": -1.228, "structure_is_from": "the Materials Project"}, {"formula": "Ga", "share_of_atoms": 0.05}], "energy_above_that_mixture_meV_per_atom": 67}, "structure": {"cell": {"a": 6.909, "c": 19.184}, "sites": [["Li", "3a", 0, 0, 0], ["Li", "3a", 0, 0, 0.4867], ["Sc", "3a", 0, 0, 0.6751], ["Ga", "3a", 0, 0, 0.1905], ["Br", "9b", 0.0079, 0.3386, 0.4138], ["Br", "9b", 0.0116, 0.6196, 0.255]], "relaxed_in": "r²SCAN+rVV10", "before_relaxation": {"source": "a calculated one from the Alexandria database", "space_group": "R3", "cell": {"a": 7.03, "c": 19.548}, "sites": [["Li", "3a", 0, 0, 0], ["Li", "3a", 0, 0, 0.4896], ["Sc", "3a", 0, 0, 0.6777], ["Ga", "3a", 0, 0, 0.1908], ["Br", "9b", 0.0096, 0.3427, 0.4157], ["Br", "9b", 0.0163, 0.6234, 0.2582]]}}, "notes_on_the_results": {"notes": ["Through its 6 Br, Li1 shares a face with 1 Ga, edges with 3 Sc, and corners with 6 Li (Li–Br–Li 128 to 146°) and 3 Ga. Through its 6 Br, Li2 shares a face with 1 Sc, edges with 3 Ga, and corners with 6 Li (Li–Br–Li 128 to 146°) and 3 Sc. Through its 6 Br, Sc shares a face with 1 Li, edges with 3 Li, and corners with 3 Li and 6 Ga. Through its 6 Br, Ga shares a face with 1 Li, edges with 3 Li, and corners with 3 Li and 6 Sc.", "The formation energy is relative to bcc Li, hcp Sc (ferromagnetic in r²SCAN+rVV10, unlike the real metal; the moments lower that metal by about 40 meV per Sc atom), α-Ga and solid Br₂.", "No moments survive from a start with parallel spins.", "The band gap is indirect, from the zone-boundary point k = (0, 0, 1.5) to the zone-boundary point k = (0.5, 0, 0.5). The least direct gap lies at a point near k = (0.33, −0.06, 0.22). Here k is in the reciprocal axes of the conventional cell."], "on_the_method": {"known_error": "On compounds with a large volume per atom in our tests, it missed measured formation enthalpies by 0.06 eV per atom and volumes by 1.7% on average. Its competing phases and elements may have used any of our builds. Put on one zero, their energies agreed within 0.13 meV per atom in nine of ten, but about one magnetic run in fifty ended in another state."}}, "run_times": {"relaxation_and_ground_state": ["The learned potential PET-MAD, first guess at the structure, which DFT may not use (10 atoms): 12 s on 4 vCPUs (Intel Xeon).", "r²SCAN+rVV10 single point (10 atoms, 50 k-points, spin-polarised): 15 s on 4 vCPUs (Intel Xeon).", "r²SCAN+rVV10 relaxation, 2 runs (10 atoms): 10 s (196 k-points, 2 steps) and 14 s (50 k-points, 7 steps) on 16 vCPUs (Intel Xeon).", "r²SCAN+rVV10 single point with band energies, 2 runs (10 atoms, 50 k-points): 12 s (bands at 41 k-points) and 16 s (bands at 15 k-points) on 4 vCPUs (Intel Xeon).", "r²SCAN+rVV10 single point with band energies (10 atoms, 50 k-points, bands at 47 k-points): 8 s on 16 vCPUs (Intel Xeon).", "Together these used 12 vCPU-minutes."]}}